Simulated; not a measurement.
{"formula": "Na3PS4", "space_group": "P-42_1c", "property": "surface energy and band edges", "of": {"face": "(1 0 1)", "termination": "half a plane of Na, with Na at 0.42 Å beneath it as cut"}, "method": {"name": "r²SCAN on a slab, with HSE06 for the band edges that are marked so", "program": "dft", "known_error": "In our tests on ten faces, ionisation energies were on average 0.4 eV off in HSE06 and 0.8 in r²SCAN, and up to 1.1 and 1.7 too low (MgO), and seven faces' affinities 0.3 and 0.4 eV off on average, and up to 0.9 and 1.2; the surface energy is untested."}, "notes": ["The cut leaves half of one plane on each side, and a face that ends in a whole plane can have very different values.", "The cut breaks 20.4 Na–S (2.82 to 3.43 Å) bonds per nm², for the two new faces together.", "The slab is bare and stoichiometric. A learned potential (PET-OMat) chose its cut and starting positions, from which r²SCAN relaxed it, with its middle held. A reconstruction may have been missed.", "The remaining notes are on the crystal's structure and ground state.", "The gap in r²SCAN is typically 20 to 30% too narrow, by our tests."], "values": {"surface_energy_J_per_m2": 0.29, "ionisation_energy_eV": 4.47, "electron_affinity_eV": 1.79, "ionisation_energy_hse06_eV": 4.9, "electron_affinity_hse06_eV": 1.52, "gap_at_face_eV": 2.68, "tensile_surface_stress_averaged_over_directions_N_per_m": 0.6, "outer_atoms_move_out_from_slab_middle_A": {"Na": -0.53}}, "structure": {"cell": {"a": 6.925, "c": 7.114}, "sites": [["Na", "2a", 0, 0, 0], ["Na", "4d", 0, 0.5, 0.0844], ["P", "2b", 0, 0, 0.5], ["S", "8e", 0.151, 0.1914, 0.3349]], "relaxed_in": "r²SCAN", "starting_structure": "a measured one from the Crystallography Open Database", "slab": {"atoms": 80, "thickness_A": 24.8, "surface_cell": {"a": 6.92, "b": 9.93, "gamma": 90.0}}}, "ground_state": {"method": "r²SCAN", "program": "dft", "energy_above_hull_meV_per_atom": 0, "magnetic_order": "none"}, "notes_on_the_results": {"notes": ["The remaining notes are on the crystal's structure and ground state.", "An estimate puts this formula's other structure higher. It rests on a stored DFT result in the DFT code's r²SCAN+rVV10, shifted by a fit to the scale of the DFT code's r²SCAN. Only the shift depends on a structure that a learned potential relaxed."]}, "run_times": {"this_property": ["The learned potential PET-OMat, first guess at the structure, which DFT may not use (16 atoms): 8 s on 4 vCPUs (Intel Xeon).", "The learned potential PET-OMat, screening and relaxations of candidate slabs, 3 runs (at most 128 atoms): from 40 s (1 face) to 6.7 min (12 faces) on 16 vCPUs (AMD EPYC), summing to 8.4 min.", "r²SCAN relaxation in a fixed cell, 2 runs (cell with vacuum): 4 s (32 atoms, 9 k-points, 6 steps) and 4 s (48 atoms, 6 k-points, 4 steps) on one H100 GPU.", "r²SCAN relaxation in a fixed cell, 3 runs (cell with vacuum): from 31 s (48 atoms, 9 k-points, 5 steps) to 54 s (80 atoms, 6 k-points, 6 steps) on 16 vCPUs (Intel Xeon), summing to 2.0 min.", "r²SCAN relaxation in a fixed cell (32 atoms, 9 k-points, cell with vacuum, 4 steps): 63 s on 4 vCPUs (Intel Xeon Platinum 8488C).", "r²SCAN single point, 9 runs: from 6 s (16 atoms, 36 k-points) to 75 s (48 atoms, 9 k-points, cell with vacuum) on 4 vCPUs, summing to 5.0 min.", "r²SCAN single point, 3 runs (9 k-points, cell with vacuum): from 8 s (48 atoms) to 41 s (80 atoms) on 16 vCPUs, summing to 73 s.", "r²SCAN single point with band energies, 3 runs (9 k-points, cell with vacuum): from 19 s (48 atoms, bands at 16 k-points) to 2.2 min (80 atoms, bands at 14 k-points) on 16 vCPUs, summing to 2.9 min.", "r²SCAN single point with band energies, 2 runs (16 atoms, bands at 1 k-point): 11 s (3×3×3 k-mesh) and 12 s (32 k-points) on 4 vCPUs (Intel Xeon).", "HSE06 single point (16 atoms, 32 k-points): 23 s on 16 vCPUs (AMD EPYC).", "HSE06 single point, 3 runs (4 k-points, cell with vacuum): from 13 s (32 atoms) to 77 s (48 atoms) on 16 vCPUs, summing to 2.1 min.", "Together these used 5.0 vCPU-hours and 8 s of an H100.", "These runs were for 3 cuts of its faces together."]}}